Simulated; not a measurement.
{"formula": "Ag2TcBr6", "space_group": "R-3", "property": "magnetic ground state among collinear orders", "method": {"name": "r²SCAN+rVV10", "program": "dft", "known_error": "On insulators without a U in our tests, it told rightly whether a magnet has a net moment or is an antiferromagnet in 124 of 135, missed measured ordered moments by 0.4 μB on average, and gave an order to 9 of 22 that really have none. Its competing phases and elements may have used any of our builds. Put on one zero, their energies agreed within 0.13 meV per atom in nine of ten, but about one magnetic run in fifty ended in another state."}, "notes": ["The moments are spins alone, and a site's is that within a sphere whose radius is about 0.4 of its atom's shortest bond. That holds only a third to three quarters of a 4d or 5d ion's spin.", "Without a U, the gap in r²SCAN+rVV10 of a compound with moments on an open d shell can be several times too narrow."], "caution": "Some of these results are doubtful; see the notes after them.", "values": {"magnetic_order": "antiferromagnetic", "kind_of_order_is_decided_in_this_method": true, "net_moment_μB_per_formula_unit": 0.0, "site_moments_μB": {"Tc": [2.15, -2.15]}, "list_of_orders": [{"order": "the ground state's order (spins opposed in 2/3 of the Tc–Tc pairs at 6.85 Å and 2/3 at 7.11 Å)", "energy_meV_per_magnetic_atom": -18.8}, {"order": "spins opposed in 2/3 of the Tc–Tc pairs at 6.85 Å and 1/3 at 7.11 Å", "energy_meV_per_magnetic_atom": -17.4}, {"order": "spins opposed in none of the Tc–Tc pairs at 6.85 Å and all at 7.11 Å", "energy_meV_per_magnetic_atom": -4.0}, {"order": "parallel spins", "energy_meV_per_magnetic_atom": 0}]}, "structure": {"cell": {"a": 6.854, "c": 17.69}, "sites": [["Ag", "6c", 0, 0, 0.3045], ["Tc", "3a", 0, 0, 0], ["Br", "18f", 0.0324, 0.3139, 0.0833]], "relaxed_in": "r²SCAN+rVV10", "starting_structure": "a calculated one, made by putting other elements into a structure from the Materials Project or the Crystallography Open Database and relaxing it with the learned potential PET-OMat"}, "ground_state": {"method": "r²SCAN+rVV10", "program": "dft", "energy_above_hull_meV_per_atom": 0}, "notes_on_the_results": {"notes": ["By their coarse meshes of k-points, the list's energies can be several meV off.", "The crystal's relaxation moved far from the starting structure.", "Spins are opposed in 2/3 of the Tc–Tc pairs at 6.85 Å and in 2/3 at 7.10 Å. The spins form alternating (012) layers, 4.9 Å apart. With its spins parallel, the net moment is 3.00 μB per formula unit, which counts the spin outside the spheres too.", "This is the lowest state found from nine collinear starts. The list's distances and energies, per Tc, are from rougher runs with fewer k-points, on the structure relaxed from parallel spins. With the two compared states relaxed and with the full k-points, this state lies 19.4 meV per Tc below parallel spins. The list leaves out the state without moments, which lies at +1209.", "By our own fit to the orders' energies, the Tc–Tc pairs at 6.85 Å favour opposed spins, yet this order has 1/3 of them parallel. So a non-collinear order, which this search leaves out, is likely to be lower.", "In its magnetic order, a distortion shifts atoms by up to 0.01 Å, which is averaged out in the structure that is given."]}}